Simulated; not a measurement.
{"title": "CF₄ breaking its C–F bond, on bare TiN(111), ending in Ti", "sort": "an etchant's dissociation", "process": "chemical etching, by neutral molecules or atoms in a vacuum, with no ions, light or solvent", "equation": "the surface + CF₄(g) → CF₃ (on 3 Ti) + F (on 3 Ti)", "notation": "A star marks an atom that is bound to the rest of the solid, a dot a dangling bond, and (g) one molecule or atom in the gas.", "surface": "bare TiN(111), ending in Ti.", "molecules": ["CF₄, carbon tetrafluoride"], "series": [{"series": "A molecule breaks one of its bonds on a bare surface (the surface: bare TiN(111), ending in Ti)", "what_changes": "the etchant", "here": "CF₄"}, {"series": "A molecule breaks one of its bonds on a bare surface (the etchant: CF₄)", "what_changes": "the surface and its site", "here": "bare TiN(111), ending in Ti"}], "method": {"slab": "The slab was cut from the bulk crystal, with 7 atomic layers, of which 4 are Ti. The lowest 3 are held at the bulk's places. A held layer of O covers its back. For this record DFT relaxed all but the 48 held atoms of the slab's 96 (Ti₄₈N₃₆O₁₂), in a periodic cell of 10.35 by 10.35 Å at 120° (0.93 nm²) that is 27.5 Å high.", "dft": "Plane-wave PAW DFT, with a cutoff of 570 eV (around which the plane waves fade out), a 3×3 mesh of k-points shifted from Γ by 0.5 and 0.5 of a step, Gaussian smearing of 0.2 eV and a dipole correction. Each gas is one molecule in a box, at the same cutoff. Structures were converged on r²SCAN+rVV10's own forces, to 0.03 eV/Å unless a doubt says otherwise, by our optimiser, in which a learned potential only chooses the next point. Each energy is then a single point with a search for lower electronic states, magnetic ones included. The values in rev-vdW-DF2 and RPBE are such single points on r²SCAN+rVV10's structures, and not those methods' own minima or saddles. RPBE has no dispersion term, so can put a state that dispersion binds, as it does a large adsorbed molecule, far too high.", "search": "Paths were searched with the potential PET-MAD (PET-MAD-S 1.6, learned from r²SCAN without spin), with D3(BJ) added. From 2 choices of reacting atoms it relaxed 94 poses with the bonds half made, tried to climb from 16 of them to saddles, and drove the bonds from 10 other starts, and found 18 paths, repeats included. The choices were of these sorts: with only F drawn to Ti; with F drawn to Ti and C to Ti. 6 of the lowest paths were then tried in DFT. The record gives one that runs downhill from the gas if there is one, and otherwise the lowest, preferring those without side reactions. Each saddle has a negative curvature in DFT, and was followed down on both sides. A lower path, or another reaction altogether, may exist. Any barrier between the gas and the path's start wasn't searched for in DFT. Beside those counts, a second search from 40 new starts, with another learned potential, offered DFT no further path. The lowest product was sought from poses of the whole gas, and then by 392 relaxations in another learned potential, with the fragments set down at random sites or as in like cases' products. DFT relaxed 4 of the forms that those searches gave. The times that are listed leave out those searches' runs on the potentials.", "zero_point_terms": "They are harmonic, from the vibrations of 12 atoms at and around the reacting bonds, with all the others held.", "warnings": "The optimiser's points go through the program's interface for dynamics, which can warn of a trajectory's energy whenever the search jumps to an unrelated structure. A real change of electronic state at a given structure shows against its single point, and is then listed as a doubt."}, "known_errors": ["This sort of step hasn't been checked against measurements. Where 17 saddles from the same search were set against experiments, mostly for small molecules on silicon and metals, r²SCAN+rVV10's energy from the gas was off by 0.38 eV on average (70% of their mean size), and too low in 16. In a related check of 14 measured bonds of H, O, Cl and I atoms to metals, r²SCAN+rVV10 overbound by a mean 12% (28% in the four with a halogen), where RPBE erred by 5%.", "In a random 44 steps with a whole barrier, a harder search from another seed moved that by a mean 0.04 eV (3%), and lowered no highest saddle by over 0.05 eV, but in two it found only a barrier 0.3 or 0.5 eV (5 or 48%) higher. Of eight with a partial or stray path, it lowered one by 1.05 eV (75% of those barriers' mean). Of 11 with no barrier, it gave a saddle in one. ", "Energies are electronic ones, extrapolated to no smearing, with no zero-point, thermal or entropy terms and no spin–orbit coupling. They hold for this slab and coverage, and the slab's size wasn't varied for this case."], "reacting_bonds": {"mechanism_searched": "One C–F bond parts. The halves were drawn towards open atoms of the surface, but are free to end anywhere, or to part further.", "site_and_mechanism": "with F drawn to Ti and C to Ti", "bonds_to_break": ["F98–C97"], "pairs_that_the_search_drew_together": ["Ti73–F98", "Ti74–C97"]}, "outcome": "One saddle was found on the path.", "values": [{"quantity": "barrier", "definition": "The energy of the saddle less that of the adsorbed complex. The path itself starts 0.06 eV above the latter, and no barrier between those two was calculated.", "eV": {"r²SCAN+rVV10": 0.68, "rev-vdW-DF2": 0.51, "RPBE": 0.92}, "agreement": "The slab's 2 methods with dispersion span 0.17 eV, or 25% of r²SCAN+rVV10's value.", "zero_point_term_to_add_eV": {"r²SCAN+rVV10": -0.05}}, {"quantity": "saddle's energy from the gas", "definition": "The energy of the saddle less that of the reactants apart. It's negative where the saddle lies below the gas's level.", "eV": {"r²SCAN+rVV10": 0.52, "rev-vdW-DF2": 0.4, "RPBE": 1.0}, "agreement": "The slab's 2 methods with dispersion agree on the sign, and span 0.12 eV, or 23% of r²SCAN+rVV10's value. RPBE, without dispersion, has the same sign as r²SCAN+rVV10.", "zero_point_term_to_add_eV": {"r²SCAN+rVV10": -0.05}}, {"quantity": "reverse barrier", "definition": "The energy of the saddle less that of the path's end.", "eV": {"r²SCAN+rVV10": 4.37, "rev-vdW-DF2": 4.17, "RPBE": 3.68}, "agreement": "The slab's 2 methods with dispersion span 0.20 eV, or 5% of r²SCAN+rVV10's value.", "zero_point_term_to_add_eV": {"r²SCAN+rVV10": 0.04}}, {"quantity": "largest rise", "definition": "Each method's own largest rise from one state to a later one, between the reactants and the products, among the states that it calculated. In r²SCAN+rVV10 it's from the adsorbed complex to the saddle.", "eV": {"r²SCAN+rVV10": 0.68, "rev-vdW-DF2": 0.51, "RPBE": 1.0}, "agreement": "The slab's 2 methods with dispersion span 0.17 eV, or 25% of r²SCAN+rVV10's value.", "zero_point_term_to_add_eV": {"r²SCAN+rVV10": -0.05}}, {"quantity": "adsorption energy", "definition": "The energy of the adsorbed complex less that of the reactants apart. It's negative where the gas binds, before it reacts. Only places near the reacting sites were searched.", "eV": {"r²SCAN+rVV10": -0.16, "rev-vdW-DF2": -0.11, "RPBE": 0.09}, "agreement": "The slab's 2 methods with dispersion agree on the sign, and span 0.05 eV, or 31% of r²SCAN+rVV10's value. RPBE, without dispersion, has the opposite sign to r²SCAN+rVV10.", "zero_point_term_to_add_eV": {"r²SCAN+rVV10": 0.01}}, {"quantity": "reaction energy", "definition": "The energy of the path's end less that of the reactants apart. It's negative where the step releases energy. The product is the minimum in which this path ends, and may not be the lowest.", "eV": {"r²SCAN+rVV10": -3.85, "rev-vdW-DF2": -3.77, "RPBE": -2.67}, "agreement": "The slab's 2 methods with dispersion agree on the sign, and span 0.08 eV, or 2% of r²SCAN+rVV10's value. RPBE, without dispersion, has the same sign as r²SCAN+rVV10.", "zero_point_term_to_add_eV": {"r²SCAN+rVV10": -0.09}}], "rate_constants": {"about": "log₁₀ of rates in s⁻¹ over one saddle at one site, by harmonic transition-state theory. Each takes its method's energies, and r²SCAN+rVV10's quantum vibrations of the atoms that the zero-point terms cover, with those under 50 cm⁻¹ raised to that. The spread is that of the methods with dispersion. It isn't the whole error, since tunnelling, other paths, anharmonic motion and the other atoms' entropy are left out. None is given where a barrier is too low for the theory, or from a molecule that the method binds by under 3kT. They haven't been checked against measurements, and aren't rates of growth or etching.", "tables": [{"of": "From the gas over the saddle. It's for a free site and an ideal gas at 1 Torr, and holds while adsorbed molecules mostly desorb again. None is given where they would mostly fill the site.", "rates": [{"celsius": 25, "log10_per_second": {"r²SCAN+rVV10": -6.1, "rev-vdW-DF2": -4.0, "RPBE": -14.2}, "spread_in_decades": 2.1}, {"celsius": 250, "log10_per_second": {"r²SCAN+rVV10": -2.0, "rev-vdW-DF2": -0.8, "RPBE": -6.7}, "spread_in_decades": 1.2}, {"celsius": 600, "log10_per_second": {"r²SCAN+rVV10": 0.3, "rev-vdW-DF2": 1.1, "RPBE": -2.4}, "spread_in_decades": 0.8}]}, {"of": "From the adsorbed complex over the saddle. The molecule can desorb instead, so this doesn't rank gases by how readily they react.", "rates": [{"celsius": 25, "log10_per_second": {"r²SCAN+rVV10": 1.5, "rev-vdW-DF2": 4.6, "RPBE": null}, "spread_in_decades": 3.1}, {"celsius": 250, "log10_per_second": {"r²SCAN+rVV10": 6.3, "rev-vdW-DF2": null, "RPBE": null}}]}, {"of": "Backwards from the path's end over the saddle.", "rates": [{"celsius": 25, "log10_per_second": {"r²SCAN+rVV10": -60.9, "rev-vdW-DF2": -57.5, "RPBE": -49.2}, "spread_in_decades": 3.4}, {"celsius": 250, "log10_per_second": {"r²SCAN+rVV10": -28.7, "rev-vdW-DF2": -26.7, "RPBE": -22.0}, "spread_in_decades": 2.0}, {"celsius": 600, "log10_per_second": {"r²SCAN+rVV10": -11.6, "rev-vdW-DF2": -10.4, "RPBE": -7.6}, "spread_in_decades": 1.2}]}]}, "notes": ["A separate search over sites and conformers found no product of this equation alone that lies more than 0.05 eV below this path's.", "DFT's first path had its top at +0.52 eV from the reactants apart in r²SCAN+rVV10, well above the potential's. So the search was repeated, and DFT tried paths that had been cut as too high in the potential. That gave a path whose saddles and end reach +0.53 eV, and whose end, which may be no minimum or may have reacted further, lies at -3.85 eV. It was less sound or not clearly better, so this record gives the first. The first's end lies at -3.85 eV.", "rev-vdW-DF2's values are less sure, since the program warned of the path's end and the adsorbed complex (unconfirmed state).", "In rev-vdW-DF2 the atoms' moments differ much from r²SCAN+rVV10's in the path's end.", "RPBE's values are less sure, since the program warned of the path's end and the adsorbed complex (unconfirmed state)."], "states": {"about": "All of these are r²SCAN+rVV10's, unless a key names another method. An atom's number is its place in the cell, and a bonded neighbour is any atom within about 1.3 times the sum of the covalent radii, which at a saddle can be a mere contact. Energies count from the surface before the step, with any arriving gas far away. An imaginary wavenumber is from DFT's curvature along a direction that the optimiser's model gave, so its size is a lower limit. Stiff vibrations are the harmonic ones above 1300 cm⁻¹, of the atoms around the reacting bonds alone. Atoms' moments are Hirshfeld's. Where a molecule has no bound empty level, its LUMO is a state of its box. A d band's centre is taken from 10 eV below the Fermi level to 5 eV above. The dipole is the whole cell's, and is positive where its positive end is on top.", "in_order": [{"state": "the surface before the step", "is": "a minimum", "bonded_neighbours_Å": {"Ti73": "N70 2.06, N72 2.06, N61 2.06", "Ti74": "N71 2.06, N62 2.06, N61 2.06"}, "bader_charges_e": {"Ti73": 1.04, "Ti74": 1.04}, "moments_muB": {"cell": 9.3, "Ti73": 0.79, "Ti74": 0.79}, "work_function_eV": 4.57, "d_band_centres_from_the_fermi_level_eV": {"Ti73": 0.89, "Ti74": 0.89}, "cell's_moment_by_method_muB": {"r²SCAN+rVV10": 9.3, "rev-vdW-DF2": 7.4, "RPBE": 8.1}, "dipole_e_Å": 0.73}, {"state": "the arriving gas", "is": "a molecule of CF₄", "lengths_Å": {"F98–C97": 1.32}, "bonded_neighbours_Å": {"C97": "F99 1.32, F98 1.32, F101 1.32, F100 1.32", "F98": "C97 1.32"}, "bader_charges_e": {"C97": 2.66, "F98": -0.66}, "homo_lumo_gap_eV": {"r²SCAN+rVV10": 10.81}}, {"state": "the adsorbed complex", "is": "a minimum off the path, the lowest that was found with the gas whole, which may lie at another site", "energy_eV": -0.16, "lengths_Å": {"F98–C97": 1.33, "F99–Ti84": 3.53, "F98–Ti73": 3.61}, "bonded_neighbours_Å": {"Ti73": "N61 2.06, N72 2.06, N70 2.06", "Ti84": "N72 2.06, N68 2.06, N69 2.06", "C97": "F100 1.32, F98 1.33, F101 1.33, F99 1.33", "F98": "C97 1.33", "F99": "C97 1.33"}, "bader_charges_e": {"Ti73": 1.06, "Ti84": 1.07, "C97": 2.65, "F98": -0.69, "F99": -0.69, "sum over the atoms from the gas": -0.06}, "moments_muB": {"cell": 9.27, "Ti73": 0.81, "Ti84": 0.82, "C97": 0.01, "F98": 0.01, "F99": 0.01}, "work_function_eV": 4.39, "dipole_e_Å": 0.82}, {"state": "the path's start", "is": "a minimum", "energy_eV": -0.1, "lengths_Å": {"F98–C97": 1.33, "Ti73–F98": 4.03, "Ti74–C97": 5.25}}, {"state": "the saddle", "is": "a saddle", "energy_eV": 0.52, "lengths_Å": {"F98–C97": 1.65, "Ti73–F98": 2.39, "Ti74–C97": 3.71}, "imaginary_wavenumber_per_cm": 575, "stiff_vibrations_per_cm": [1365, 1366], "bonded_neighbours_Å": {"Ti73": "N72 2.03, N70 2.05, N61 2.05, F98 2.39", "Ti74": "N62 2.03, N61 2.05, N71 2.05, F98 2.39", "C97": "F100 1.29, F99 1.29, F101 1.29, F98 1.65", "F98": "C97 1.65, Ti73 2.39, Ti83 2.39, Ti74 2.39"}, "bader_charges_e": {"Ti73": 1.18, "Ti74": 1.18, "C97": 2.46, "F98": -0.73, "sum over the atoms from the gas": -0.27}, "moments_muB": {"cell": 8.28, "Ti73": 0.48, "Ti74": 0.48, "C97": 0.1, "F98": 0.06}, "work_function_eV": 3.68, "dipole_e_Å": 1.18, "other_bonds_since_the_reactants": "Ti83–F98 formed"}, {"state": "the path's end", "is": "a minimum", "energy_eV": -3.85, "lengths_Å": {"F98–C97": 2.81, "Ti73–F98": 2.1, "Ti74–C97": 2.28}, "bonded_neighbours_Å": {"Ti73": "N70 2.04, N72 2.06, N61 2.08, F98 2.10", "Ti74": "N62 2.05, N61 2.06, N71 2.10, F98 2.17, C97 2.28", "C97": "F99 1.32, F101 1.44, F100 1.48, Ti74 2.28, Ti81 2.67", "F98": "Ti73 2.10, Ti83 2.11, Ti74 2.17"}, "bader_charges_e": {"Ti73": 1.27, "Ti74": 1.46, "C97": 1.15, "F98": -0.82, "sum over the atoms from the gas": -1.7}, "moments_muB": {"cell": 7.17, "Ti73": 0.43, "Ti74": 0.24, "C97": 0.03, "F98": 0.04}, "work_function_eV": 4.48, "dipole_e_Å": 0.77, "other_bonds_since_the_reactants": "Ti74–F98, Ti77–F100, Ti81–C97, Ti81–F101 and Ti83–F98 formed"}]}, "structures": {"about": "Positions in Å of the reacting groups and the atoms that hold them, with the vacuum along +z. The minima and saddles are r²SCAN+rVV10's. The slab is periodic in its plane, so two bonded atoms may be printed a cell apart.", "the path's start": "N61 -3.45 8.96 13.08; N62 -3.45 11.95 13.08; N70 -6.04 7.47 13.08; N71 -6.04 10.45 13.08; N72 -3.45 5.97 13.08; Ti73 -4.31 7.47 14.21; Ti74 -4.31 10.46 14.21; Ti77 -1.73 8.96 14.21; Ti81 -1.73 11.95 14.21; Ti83 -6.90 8.96 14.21; C97 -6.17 8.97 18.88; F98 -5.94 8.97 17.57; F99 -7.47 9.00 19.11; F100 -5.65 7.88 19.42; F101 -5.60 10.04 19.41", "the saddle": "N61 -3.45 8.96 13.10; N62 -3.45 11.95 13.08; N70 -6.04 7.47 13.10; N71 -6.04 10.45 13.10; N72 -3.45 5.97 13.08; Ti73 -4.30 7.45 14.19; Ti74 -4.30 10.48 14.19; Ti77 -1.71 8.96 14.20; Ti81 -1.73 11.94 14.21; Ti83 -6.92 8.96 14.19; C97 -5.17 8.95 17.47; F98 -5.17 8.96 15.82; F99 -6.42 8.94 17.79; F100 -4.54 7.88 17.78; F101 -4.56 10.04 17.79", "the path's end": "N61 -3.45 8.96 13.13; N62 -3.44 11.97 13.09; N70 -6.04 7.47 13.08; N71 -6.05 10.45 13.09; N72 -3.44 5.96 13.06; Ti73 -4.34 7.42 14.20; Ti74 -4.29 10.49 14.23; Ti77 -1.70 8.93 14.22; Ti81 -1.73 11.96 14.23; Ti83 -6.90 8.96 14.22; C97 -3.02 10.58 16.11; F98 -5.17 8.91 15.43; F99 -3.73 10.63 17.23; F100 -2.24 9.33 16.29; F101 -1.96 11.52 16.36"}, "notes_on_the_results": {"doubts": ["This slab's lowest state is magnetic in r²SCAN+rVV10, and more weakly so in RPBE, which wasn't checked against a measurement."]}, "run_times": ["search for the step's paths with the learned potential PET-MAD and D3(BJ) (101 atoms): 1,235 s on 16 vCPUs (Intel Xeon).", "starts for a second search with the learned potential PET-MAD and D3(BJ) (101 atoms): 329 s on 8 vCPUs (AMD EPYC).", "searches for saddles and their ends with a learned potential, and not DFT (101 atoms): 162 s on one shared H100.", "r²SCAN+rVV10 relaxation, with the learned potential PET-MAD choosing the steps, 8 runs (96 to 101 atoms): 731 to 3,402 s each on 32 vCPUs (AMD EPYC, AMD EPYC 9755, Intel Xeon, Intel Xeon 6975P-C).", "r²SCAN+rVV10 single point, with a search for lower electronic states, 14 runs (96 to 101 atoms): 954 to 4,628 s each on 32 vCPUs (AMD EPYC, AMD EPYC 9755, Intel Xeon, Intel Xeon 6975P-C).", "r²SCAN+rVV10 relaxation of a molecule in the DFT code, with the learned potential PET-MAD choosing the steps (5 atoms): 15 s on 8 vCPUs (AMD EPYC).", "r²SCAN+rVV10 single point of a molecule in the DFT code, with a search for lower electronic states (5 atoms): 16 s on 8 vCPUs (AMD EPYC).", "r²SCAN+rVV10 search for saddles and their ends in the DFT code, with the learned potential PET-MAD choosing the steps, 2 runs (101 atoms): 8,261 to 10,929 s each on 32 vCPUs (AMD EPYC).", "rev-vdW-DF2 single point of a molecule in the DFT code, with a search for lower electronic states (5 atoms): 10 s on 8 vCPUs (AMD EPYC).", "RPBE single point of a molecule in the DFT code, with a search for lower electronic states (5 atoms): 5 s on 8 vCPUs (AMD EPYC).", "rev-vdW-DF2 single point, with a search for lower electronic states (96 atoms): 398 s on 32 vCPUs (AMD EPYC).", "RPBE single point, with a search for lower electronic states (96 atoms): 1,252 s on 32 vCPUs (Intel Xeon).", "rev-vdW-DF2 single points on 3 structures in the DFT code, with a search for lower electronic states, 2 runs (101 atoms): 1,952 to 2,403 s each on 32 vCPUs (AMD EPYC, AMD EPYC 9755).", "RPBE single points on 3 structures in the DFT code, with a search for lower electronic states, 2 runs (101 atoms): 2,453 to 2,946 s each on 32 vCPUs (AMD EPYC 9755, Intel Xeon).", "r²SCAN+rVV10 force constants by finite differences in the DFT code, 8 runs (96 to 101 atoms): 1,484 to 5,348 s each on 32 vCPUs (AMD EPYC, Intel Xeon, Intel Xeon 6975P-C).", "r²SCAN+rVV10 force constants by finite differences in the DFT code (5 atoms): 65 s on 8 vCPUs (AMD EPYC).", "search for the step's higher paths with the learned potential PET-MAD and D3(BJ) (101 atoms): 1,198 s on 16 vCPUs (AMD EPYC)."]}